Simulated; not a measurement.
{"formula": "BaZnGeO4", "space_group": "P6_3", "property": "orbital make-up of the electronic states", "method": {"name": "r²SCAN, with Löwdin's projections of the states", "program": "our DFT code", "known_error": "In our tests on 61 crystals, our DFT code and VASP agreed within 0.05 eV on a centre and 1 point on a share nine times in ten, but another choice of orbitals often changes a share by 10 to 60% of itself, and typically moves a centre by 0.1 eV, or by 0.3 for an early metal's d and 0.7 for a metal's p."}, "notes": ["Our DFT code projects the states on free atoms' orbitals, made orthogonal by Löwdin's method, and our own script averages over energy, so counts and shares are approximate.", "A shell's centre is the mean energy of the middle 80% of its filled states, over all its element's atoms, and its marks are the means around their 10% and 90% points. Its count includes its share of the bonds, so a formally empty shell has one too.", "What a shell has below the lowest energy that is counted, as in the 2s bands of N, O and F, is left out, so its count can be short.", "In our tests against measurement (in arXiv:1505.05245 and arXiv:2007.11150), r²SCAN put the d states of Zn and Cd 1.6 to 3.2 eV too high.", "Energies are from the valence-band top, and states are counted down to −12 eV, or −17 for Ba 5p, Zn 3d and Ge 4s. A shell may have gaps between its marks, so its centre is a mean and needn't be a level. Weight in a distant band can pull a mark far out, and the centre too.", "The shares of the highest filled and the lowest empty state are means over any states that are degenerate with them. Those within 0.3 eV can differ, since a flatter band nearby can outweigh that state.", "The empty d shell of Ba is projected on for the shares, and not for the counts.", "The d shell of Ba is wide enough to take in part of the neighbours' states, so its weight in the filled states can be too high.", "These states are calculated without spin–orbit coupling, which would split Ba 5p.", "The remaining notes are on the crystal's structure and ground state.", "The gap in r²SCAN is typically 20 to 30% too narrow, by our tests."], "caution": "Some of these results are doubtful; see the notes after them.", "structure": {"cell": {"a": 9.326, "c": 8.85}, "sites": [["Ba", "2a", 0, 0, 0.0021], ["Ba", "2b", "1/3", "2/3", 0], ["Ba", "2b", "1/3", "2/3", 0.471], ["Zn", "6c", 0.0082, 0.3407, 0.1773], ["Ge", "6c", 0.0138, 0.3308, 0.7798], ["O", "6c", 0.0869, 0.3628, 0.9665], ["O", "6c", 0.1018, 0.5701, 0.2427], ["O", "6c", 0.1093, 0.8843, 0.2587], ["O", "6c", 0.1909, 0.4189, 0.6648]], "relaxed_in": "r²SCAN", "starting_structure": "a calculated one from the Alexandria database"}, "values": {"filled_shells": {"Ba 5p": {"electrons_per_atom": 5.9, "centre_eV": -10.31, "lower_mark_eV": -10.5, "upper_mark_eV": -9.5}, "Zn 3d": {"electrons_per_atom": 9.9, "centre_eV": -3.92, "lower_mark_eV": -4.8, "upper_mark_eV": -1.5}, "Ge 4s": {"electrons_per_atom": 0.5, "centre_eV": -6.59, "lower_mark_eV": -6.8, "upper_mark_eV": -4.2}, "Ge 4p": {"electrons_per_atom": 1.0, "centre_eV": -3.5, "lower_mark_eV": -4.9, "upper_mark_eV": -1.6}, "O 2p": {"electrons_per_atom": 5.2, "centre_eV": -1.9, "lower_mark_eV": -5.2, "upper_mark_eV": -0.3}}, "shares_within_0.3_eV_of_the_valence_band_top_percent": {"O 2p": 86, "Zn 3d": 10, "Ba 5d": 1, "the rest": 3}, "shares_within_0.3_eV_of_the_conduction_band_bottom_percent": {"O 2p": 10, "Ge 4s": 7, "Ba 5d": 1, "the rest": 82}, "shares_of_the_highest_filled_state_percent": {"O 2p": 89, "Zn 3d": 9, "Ba 5d": 1, "the rest": 2}, "shares_of_the_lowest_empty_state_percent": {"O 2p": 8, "Ge 4s": 7, "Ba 5d": 1, "the rest": 85}}, "ground_state": {"method": "r²SCAN", "program": "our DFT code", "energy_above_hull_meV_per_atom": 17, "magnetic_order": "none"}, "notes_on_the_results": {"notes": ["The highest energy at which Ba 5p holds most of the states is −10.11 eV, and the next band begins 3.25 eV above that.", "The rest of the states lies in shells that aren't named, such as most elements' outer s, or in no orbital, as between the atoms. At the conduction-band bottom it is so large that the named shells are a poor description. Most metals' empty p shells aren't projected on, so their neighbours' counts and shares take in part of that weight."]}, "run_times": {"this_property": ["Our DFT code, r²SCAN single point with density of states, 2 runs (42 atoms, 3×3×3 k-mesh, 7×7×7 k-mesh for the density of states): 2.2 to 2.5 min each on 16 vCPUs (AMD EPYC).", "Of these, the runs added for the analysis of the shells (methods run: r²SCAN) used 39 vCPU-minutes.", "Of these, the runs added for the analysis of the band edges (methods run: r²SCAN) used 35 vCPU-minutes.", "A calculation may also rest on runs that weren't added for it."]}}